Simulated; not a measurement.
{"formula": "MgNiPdZn", "space_group": "I-4m2", "property": "optical response and colour of a metal", "method": {"name": "r²SCAN", "program": "dft", "known_error": "In our tests on 21 metals, its reflectance near 633 nm missed the measured one by 4 percentage points in the median, but by 19 to 28 in copper, TiN and AuAl₂, and in an earlier test by 38 in VN."}, "notes": ["The spectrum is that of independent particles, without local fields or spin–orbit coupling. The free electrons' damping isn't calculated, but taken as 0.1 eV. The transitions between bands are smeared by 0.1 eV, and their lifetimes, which would smooth peaks and dips, are left out.", "A reflectance is a flat surface's at normal incidence, and the colour is that of its mirror reflection in daylight. They and ε are means over polarisations. The film is free-standing and has that mean ε, and the sunlight is AM1.5G. The sphere is far smaller than the wavelength, and a value for a range is a mean over photon energy.", "The lowest plasmon is taken as the first energy at which ε₁ rises through zero with an ε₂ under 2, or under 5 if that zero is sharp. The strongest peak of energy loss can lie far higher. Over 8 eV ε₁ often grazes zero, so the plasmon can be many eV wide, and another zero could have counted. Its energy hasn't been tested against measurement."], "values": {"unscreened_plasma_energy_of_free_electrons_eV": 6.43, "least_unscreened_plasma_energy_over_polarisations_eV": 5.44, "polarisation_of_plasmon_and_onset": "along c", "lowest_plasmon_eV": 11.25, "interband_onset_eV": null, "reflectance_percent": {"450 nm": 59, "550 nm": 58, "633 nm": 59, "650 nm": 61}, "permittivity_at_633_nm": {"ε1": -6.4, "ε2": 14}, "interband_ε2": {"0.5 eV": 34, "0.75 eV": 23, "1 eV": 22, "1.25 eV": 21, "1.5 eV": 19, "2 eV": 14, "3 eV": 7.7, "5 eV": 5.9}, "plasmonic_quality_−ε1/ε2_at_633_nm": 0.45, "colour_CIELAB": {"L*": 81, "a*": 0, "b*": 0, "C*": 0}, "sunlight_absorbed_by_an_opaque_piece_percent": 33, "daylight_through_a_10_nm_film_percent": 29, "width_of_hyperbolic_range_eV": 0.0, "absorption_of_a_small_sphere_in_water_um2_per_um3": {"400 to 700 nm": 22, "700 to 1350 nm": 4.9}, "mean_interband_ε2_from_800_to_2500_nm": 23}, "structure": {"cell": {"a": 4.041, "c": 6.674}, "sites": [["Mg", "2a", 0, 0, 0], ["Ni", "2c", 0, 0.5, 0.25], ["Pd", "2d", 0, 0.5, 0.75], ["Zn", "2b", 0, 0, 0.5]], "relaxed_in": "r²SCAN", "starting_structure": "a calculated one from the Alexandria database"}, "ground_state": {"method": "r²SCAN", "program": "dft", "energy_above_hull_meV_per_atom": 90, "magnetic_order": "none"}, "notes_on_the_results": {"notes": ["The free electrons' plasma energy is 6.43 eV (5.4 across c and 8.0 along c). The plasmon is given for light polarised along c, where the crystal conducts best. That polarisation's ε₁ first rises through zero at 7.76 eV, but with an ε₂ of 2.9 that is too damped to count as a plasmon. With such a loss a zero counts only if its width is under a fifth of its energy, and this one's width is 5.22 eV. The lowest zero that is sharp, or has little loss, is the plasmon at 11.25 eV.", "For light polarised along c, the ε₂ of the transitions between bands is already over 1 at 0.3 eV, the lowest energy that is looked at, so no onset is given. A clear window, in which it stays under 1 just above the plasmon, is looked for only where the plasmon lies under 5 eV.", "At 633 nm, depending on the polarisation, it reflects 56% across c and 65% along c, a contrast of 9 points.", "The absorption of a small sphere of it in water has no strong, clear peak between 0.5 and 5 eV, but rises to 77 μm² per μm³ by 5 eV. The sphere's plasmon needs ε₁ near −3.5 and a small ε₂.", "From 7.76 eV to 7.89 eV, ε₁ is negative for one polarisation and positive for another. But to count as hyperbolic it has to be larger in size than ε₂ in both, and no such range is 0.05 eV wide. Within that stretch it comes nearest at 7.84 eV, where ε is −0.10 + 3.3i across c and 0.06 + 3.0i along c."]}, "run_times": {"this_property": ["r²SCAN single point with independent-particle optics (4 atoms, 1,152 k-points, 288-point k-mesh for the optics, 59 bands, k·p interpolation between the k-points): 45 s on 4 vCPUs (Intel Xeon)."]}}